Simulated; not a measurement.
{"formula": "Sr3FeTiO7", "space_group": "I4mm", "property": "magnetic moments under pressure", "method": {"name": "r²SCAN+U (U = 2.5 eV on Fe and 1.4 eV on Ti), from cells of slightly less and more volume with the shape and atoms relaxed, at 0 K", "program": "dft", "known_error": "In our tests of r²SCAN on three strongly magnetic metals, the net moment's fall with pressure was within 12% of the measured one in two of them, but three times too small in YFe₂, and in 29 crystals whose d ln m/d ln V was 1 or more, another meta-GGA found no magnetic order in half, and typically differed by a factor of two in the rest."}, "notes": ["The remaining notes are on the crystal's structure and ground state.", "r²SCAN+U can choose the wrong magnetic order, or give one to a crystal that really has none."], "caution": "The crystal's structure or ground state is in some doubt; see the notes after the results.", "values": {"log_moment_slope_with_log_volume": 0.25, "hydrostatic_bulk_modulus_GPa": 145}, "structure": {"cell": {"a": 3.891, "c": 20.156}, "sites": [["Sr", "2a", 0, 0, 0], ["Sr", "2a", 0, 0, 0.179], ["Sr", "2a", 0, 0, 0.3668], ["Fe", "2a", 0, 0, 0.5847], ["Ti", "2a", 0, 0, 0.7791], ["O", "2a", 0, 0, 0.4894], ["O", "2a", 0, 0, 0.68], ["O", "2a", 0, 0, 0.8756], ["O", "4b", 0, 0.5, 0.0857], ["O", "4b", 0, 0.5, 0.2777]], "relaxed_in": "r²SCAN+U (U = 2.5 eV on Fe and 1.4 eV on Ti)", "starting_structure": "a calculated one, made by putting other elements into a structure from the Materials Project or the Crystallography Open Database and relaxing it with the learned potential PET-OMat"}, "ground_state": {"method": "r²SCAN+U", "program": "dft", "energy_above_hull_meV_per_atom": 5, "magnetic_order": "ferromagnetic", "kind_of_order_is_decided_in_this_method": false}, "notes_on_the_results": {"notes": ["With 2% less and more volume (steps of 0.02 in ln V), and the shape and atoms relaxed, in the same magnetic order, the pressure changes by +3.05 and −2.76 GPa, which is a bulk modulus of 145 GPa. Each 1% of volume changes a by 0.33% and c by 0.34%.", "The integral of the spin density's size, which is 0.36 μB per atom, changes by −0.49% when squeezed and by +0.51% when stretched, so d ln m/d ln V is 0.25. The net moment doesn't change.", "The remaining notes are on the crystal's structure and ground state.", "The magnetic order is undecided, since the lowest states are too close to rank with confidence.", "The Fe ions lie on a symmetry axis and, by a rough count from the net moment, may have their d level partly filled, and no run started from a Jahn–Teller distortion that alternates from ion to ion. So r²SCAN+U could have missed a gap that needs such a distortion, or an order of the orbitals or charges.", "The crystal comes out as a metal with its U, which suits insulators: a U favours moments, and an order of charges or orbitals that would open a gap can be missed."]}, "run_times": {"this_property": ["r²SCAN+U relaxation in a fixed cell, 5 runs (12 atoms, 675 k-points, spin-polarised): from 38 s (3 steps) to 51 s (6 steps) on 16 vCPUs (AMD EPYC), summing to 3.9 min."]}}